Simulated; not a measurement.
{"formula": "Na3CoO3", "space_group": "P-1", "property": "effective masses", "method": {"name": "r²SCAN+U without spin–orbit coupling or phonons, as the bare bands' conductivity masses, averaged over each edge's carriers at 300 K", "program": "The DFT code and BoltzTraP2 26.3.1"}, "notes": ["A carrier's mass is the harmonic mean over directions.", "The distance to the next band is the least at one k-point, among the states within 0.1 eV of the edge.", "The moments are held in their order, which a real crystal may have lost at 300 K. Another order, even of nearly the same energy, can halve or double a heavy mass.", "Values are capped at 50 mₑ. A heavier mass is only rough, and the interpolation's noise can make it far too light.", "These masses can depend strongly on the U, and with the same U two codes differed by a quarter in one of our tests. Real carriers in such a crystal may hop as small polarons, which are left out.", "The remaining notes are on the crystal's structure and ground state.", "In our tests on oxides, the gap in r²SCAN with a U missed measured ones by 0.5 eV on average, and was about as often too wide as too narrow.", "r²SCAN+U can choose the wrong magnetic order, or give one to a crystal that really has none."], "caution": "Some of these results are doubtful; see the notes after them.", "structure": {"cell": {"a": 5.69, "b": 5.878, "c": 6.325, "alpha": 64.38, "beta": 89.37, "gamma": 85.55}, "sites": [["Na", "2i", 0.0632, 0.245, 0.2561], ["Na", "2i", 0.357, 0.7293, 0.0201], ["Na", "2i", 0.4385, 0.7315, 0.5549], ["Co", "2i", 0.1404, 0.3086, 0.6905], ["O", "2i", 0.1945, 0.5758, 0.374], ["O", "2i", 0.2421, 0.0292, 0.6554], ["O", "2i", 0.2534, 0.4069, 0.8999]], "relaxed_in": "r²SCAN+U (U = 2.3 eV on Co)", "starting_structure": "a measured one from the Crystallography Open Database"}, "values": {"electron_mass_mₑ": 3.8, "electron_masses_by_direction_mₑ": {"at 2° from [01−1]": 2.3, "along a": 3.2, "at 6° from [011]": 28}, "electron_density_of_states_mass_mₑ": 3.3, "effective_density_of_conduction_states_at_300_K_per_cm3": 1.5e+20, "distance_to_the_next_conduction_band_of_its_spin_eV": 0.05, "hole_mass_mₑ": 9.6, "hole_masses_by_direction_mₑ": {"along [1−11]": 3.4, "at 13° from [110]": "over 50", "at 15° from [1−1−1]": "over 50"}, "hole_density_of_states_mass_mₑ": 13, "effective_density_of_valence_states_at_300_K_per_cm3": 1.1e+21, "distance_to_the_next_valence_band_of_its_spin_eV": 0.08}, "ground_state": {"method": "r²SCAN+U", "program": "dft", "energy_above_hull_meV_per_atom": 0, "magnetic_order": "antiferromagnetic"}, "notes_on_the_results": {"notes": ["Holes: 3.40 mₑ along [1−11], 89 at 13° from [110] and 150 at 15° from [1−1−1], with a harmonic mean of 9.62. Their density-of-states mass, with all bands and valleys, is 12.6 mₑ. At the edge's own wavevector, the next band of its spin lies 0.16 eV lower. Among the states within 0.1 eV of the edge, that vertical distance falls to about 0.08 eV.", "The magnetic cell is twice as large as the crystal's primitive cell. That folds the bands, so the next band can be the same one, brought from another wavevector.", "The remaining notes are on the crystal's structure and ground state.", "Learned potentials relaxed some other structures of this formula and put them higher, and DFT didn't calculate them, so one may still be lower."], "on_the_method": {"known_error": "We have no test on magnets or on bands as narrow as its electrons' and holes', whose masses depend strongly on the functional and the U, and whose real carriers often hop as small polarons."}}, "run_times": {"this_property": ["r²SCAN+U single point with band energies, 5 runs (28 atoms, 120 k-points, spin-polarised): from 35 s (bands at 43 k-points) to 99 s (bands at 320 k-points) on 16 vCPUs (AMD EPYC), summing to 5.8 min.", "BoltzTraP2, band interpolation and Boltzmann transport (28 atoms, 20 bands, 388 irreducible k-points): 10 s on 4 vCPUs (AMD EPYC).", "Together these used 93 vCPU-minutes."]}}